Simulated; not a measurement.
{"series": "Core levels after a step on several surfaces: first Hf(NEtMe)₄ binds at X–H and loses NEtMe as HNEtMe; and in this step N₂H₄ replaces the grafted group's NEtMe with NHNH₂, releasing HNEtMe", "what_changes": "the surface", "about": "These values are gathered from the members' own records, and the series may have further members that aren't given here. A pair of members is compared in the methods that have both. The methods disagree on it if two put it in opposite orders, each by more than any stated margin, and it's otherwise too close to tell if one is within that margin. Signs are counted likewise. A percentage is null where the mean size is within the margin. Agreement between methods doesn't show that they're right.", "quantities": [{"quantity": "Hf 4f7/2 binding energy from the clean face's vacuum level, in eV", "methods_and_checks": ["Plane-wave PAW DFT in VASP 6.6.1, as the difference of total energies with and without a core hole, corrected on a surface for the hole's periodic images. Each functional takes the same structure, which r²SCAN+rVV10 in our DFT code relaxed, mostly from a learned potential's proposal. Each element's binding energies are tied to one measured line, so the functionals' agreement on their size shows little, and it's their changes between members that test them. The runs have a frozen core, and on our test molecules r²SCAN's 2p shifts of Al, Si, P and S were on average 6 to 7% larger than all-electron PySCF's, by up to 0.6 eV, and some metals' were off by as large a share or more. A small shift whose initial- and final-state parts nearly cancel can be off by a larger one. A member with unlike atoms of an element gives the sort that its note names. Unless the quantity names an element, that atom can be of another element from one member to the next, as the one that binds comes first. Outside metals each face has its own zero, its vacuum level, so a change of binding energy between faces includes that of their potentials, and spectra wouldn't show it as it stands. Members can differ in their site and coverage, and their own records have the known errors."], "members": [{"member": "α-cristobalite SiO₂(101) with 4.9 single silanols per nm²", "note": "4f7/2 of Hf in C6H19HfN4, bonded to 3 N, and to 2 O of the surface; its own record has a doubt; its sort is unchecked against measurements", "r²SCAN": 21.16, "HSE06": 21.16, "PBEsol": 20.83}, {"member": "β-Si₃N₄(0001) with 6.0 NH₂ and 6.0 NH per nm²", "note": "4f7/2 of Hf in C6H19HfN4, bonded to 3 N, and to 2 N of the surface; its sort is unchecked against measurements", "r²SCAN": 19.17, "HSE06": 19.14, "PBEsol": 18.85}], "agreement": {"margin": 0.1, "all methods": {"on_each_member's_sign": {"agree": 2, "disagree": 0}, "on_each_pair's_order": {"agree": 1, "disagree": 0}}, "HSE06 against r²SCAN": {"on_each_member's_sign": {"agree": 2, "disagree": 0}, "on_each_pair's_order": {"agree": 1, "disagree": 0}, "mean_difference": -0.015, "mean_absolute_difference_as_percent_of_the_mean_size": 0.1, "mean_absolute_difference_in_changes_between_members_as_percent_of_their_mean_size": 1.5}, "PBEsol against r²SCAN": {"on_each_member's_sign": {"agree": 2, "disagree": 0}, "on_each_pair's_order": {"agree": 1, "disagree": 0}, "mean_difference": -0.325, "mean_absolute_difference_as_percent_of_the_mean_size": 1.6, "mean_absolute_difference_in_changes_between_members_as_percent_of_their_mean_size": 0.5}}}, {"quantity": "N 1s binding energy from the clean face's vacuum level, in eV", "methods_and_checks": ["Plane-wave PAW DFT in VASP 6.6.1, as the difference of total energies with and without a core hole, corrected on a surface for the hole's periodic images. Each functional takes the same structure, which r²SCAN+rVV10 in our DFT code relaxed, mostly from a learned potential's proposal. Each element's binding energies are tied to one measured line, so the functionals' agreement on their size shows little, and it's their changes between members that test them. The runs have a frozen core, and on our test molecules r²SCAN's 2p shifts of Al, Si, P and S were on average 6 to 7% larger than all-electron PySCF's, by up to 0.6 eV, and some metals' were off by as large a share or more. A small shift whose initial- and final-state parts nearly cancel can be off by a larger one. A member with unlike atoms of an element gives the sort that its note names. Unless the quantity names an element, that atom can be of another element from one member to the next, as the one that binds comes first. Outside metals each face has its own zero, its vacuum level, so a change of binding energy between faces includes that of their potentials, and spectra wouldn't show it as it stands. Members can differ in their site and coverage, and their own records have the known errors."], "members": [{"member": "α-cristobalite SiO₂(101) with 4.9 single silanols per nm²", "note": "1s of N in C6H19HfN4, bonded to 2 H and N, and to Si of the surface; its own record has a doubt; its sort is unchecked against measurements", "r²SCAN": 406.57, "HSE06": 406.68, "PBEsol": 406.55}, {"member": "β-Si₃N₄(0001) with 6.0 NH₂ and 6.0 NH per nm²", "note": "1s of N in C6H19HfN4, bonded to 2 H and N; its sort is unchecked against measurements", "r²SCAN": 403.84, "HSE06": 403.87, "PBEsol": 403.86}], "agreement": {"margin": 0.1, "all methods": {"on_each_member's_sign": {"agree": 2, "disagree": 0}, "on_each_pair's_order": {"agree": 1, "disagree": 0}}, "HSE06 against r²SCAN": {"on_each_member's_sign": {"agree": 2, "disagree": 0}, "on_each_pair's_order": {"agree": 1, "disagree": 0}, "mean_difference": 0.07, "mean_absolute_difference_as_percent_of_the_mean_size": 0.0, "mean_absolute_difference_in_changes_between_members_as_percent_of_their_mean_size": 2.9}, "PBEsol against r²SCAN": {"on_each_member's_sign": {"agree": 2, "disagree": 0}, "on_each_pair's_order": {"agree": 1, "disagree": 0}, "mean_difference": 0.0, "mean_absolute_difference_as_percent_of_the_mean_size": 0.0, "mean_absolute_difference_in_changes_between_members_as_percent_of_their_mean_size": 1.5}}}, {"quantity": "C 1s binding energy from the clean face's vacuum level, in eV", "methods_and_checks": ["Plane-wave PAW DFT in VASP 6.6.1, as the difference of total energies with and without a core hole, corrected on a surface for the hole's periodic images. Each functional takes the same structure, which r²SCAN+rVV10 in our DFT code relaxed, mostly from a learned potential's proposal. Each element's binding energies are tied to one measured line, so the functionals' agreement on their size shows little, and it's their changes between members that test them. The runs have a frozen core, and on our test molecules r²SCAN's 2p shifts of Al, Si, P and S were on average 6 to 7% larger than all-electron PySCF's, by up to 0.6 eV, and some metals' were off by as large a share or more. A small shift whose initial- and final-state parts nearly cancel can be off by a larger one. A member with unlike atoms of an element gives the sort that its note names. Unless the quantity names an element, that atom can be of another element from one member to the next, as the one that binds comes first. Outside metals each face has its own zero, its vacuum level, so a change of binding energy between faces includes that of their potentials, and spectra wouldn't show it as it stands. Members can differ in their site and coverage, and their own records have the known errors."], "members": [{"member": "α-cristobalite SiO₂(101) with 4.9 single silanols per nm²", "note": "1s of C in C6H19HfN4, bonded to 2 H, N and C; its own record has a doubt; its sort is unchecked against measurements", "r²SCAN": 290.75, "HSE06": 290.79, "PBEsol": 290.75}, {"member": "β-Si₃N₄(0001) with 6.0 NH₂ and 6.0 NH per nm²", "note": "1s of C in C6H19HfN4, bonded to 2 H, N and C; its sort is unchecked against measurements", "r²SCAN": 289.36, "HSE06": 289.38, "PBEsol": 289.39}], "agreement": {"margin": 0.1, "all methods": {"on_each_member's_sign": {"agree": 2, "disagree": 0}, "on_each_pair's_order": {"agree": 1, "disagree": 0}}, "HSE06 against r²SCAN": {"on_each_member's_sign": {"agree": 2, "disagree": 0}, "on_each_pair's_order": {"agree": 1, "disagree": 0}, "mean_difference": 0.03, "mean_absolute_difference_as_percent_of_the_mean_size": 0.0, "mean_absolute_difference_in_changes_between_members_as_percent_of_their_mean_size": 1.4}, "PBEsol against r²SCAN": {"on_each_member's_sign": {"agree": 2, "disagree": 0}, "on_each_pair's_order": {"agree": 1, "disagree": 0}, "mean_difference": 0.015, "mean_absolute_difference_as_percent_of_the_mean_size": 0.0, "mean_absolute_difference_in_changes_between_members_as_percent_of_their_mean_size": 2.2}}}, {"quantity": "shift from the substrate's own line, of a surface atom that the species has changed, in eV", "methods_and_checks": ["Plane-wave PAW DFT in VASP 6.6.1, as the difference of total energies with and without a core hole, corrected on a surface for the hole's periodic images. Each functional takes the same structure, which r²SCAN+rVV10 in our DFT code relaxed, mostly from a learned potential's proposal. Each element's binding energies are tied to one measured line, so the functionals' agreement on their size shows little, and it's their changes between members that test them. The runs have a frozen core, and on our test molecules r²SCAN's 2p shifts of Al, Si, P and S were on average 6 to 7% larger than all-electron PySCF's, by up to 0.6 eV, and some metals' were off by as large a share or more. A small shift whose initial- and final-state parts nearly cancel can be off by a larger one. A member with unlike atoms of an element gives the sort that its note names. Unless the quantity names an element, that atom can be of another element from one member to the next, as the one that binds comes first. Outside metals each face has its own zero, its vacuum level, so a change of binding energy between faces includes that of their potentials, and spectra wouldn't show it as it stands. Members can differ in their site and coverage, and their own records have the known errors."], "members": [{"member": "α-cristobalite SiO₂(101) with 4.9 single silanols per nm²", "note": "1s of surface O bonded to Si, and to Hf of the species; its own record has a doubt; its sort is unchecked against measurements", "r²SCAN": -1.43, "HSE06": -1.43, "PBEsol": -1.38}, {"member": "β-Si₃N₄(0001) with 6.0 NH₂ and 6.0 NH per nm²", "note": "1s of surface N bonded to H and Si, and to Hf of the species; its sort is unchecked against measurements", "r²SCAN": -0.1, "HSE06": -0.09, "PBEsol": -0.1}], "agreement": {"margin": 0.1, "all methods": {"on_each_member's_sign": {"agree": 1, "disagree": 0, "too_close_to_tell": 1}, "on_each_pair's_order": {"agree": 1, "disagree": 0}}, "HSE06 against r²SCAN": {"on_each_member's_sign": {"agree": 1, "disagree": 0, "too_close_to_tell": 1}, "on_each_pair's_order": {"agree": 1, "disagree": 0}, "mean_difference": 0.005, "mean_absolute_difference_as_percent_of_the_mean_size": 0.7, "mean_absolute_difference_in_changes_between_members_as_percent_of_their_mean_size": 0.8}, "PBEsol against r²SCAN": {"on_each_member's_sign": {"agree": 1, "disagree": 0, "too_close_to_tell": 1}, "on_each_pair's_order": {"agree": 1, "disagree": 0}, "mean_difference": 0.025, "mean_absolute_difference_as_percent_of_the_mean_size": 3.3, "mean_absolute_difference_in_changes_between_members_as_percent_of_their_mean_size": 3.8}}}]}